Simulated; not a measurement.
{"formula": "CaYPt4Si4", "space_group": "P4mm", "property": "surface energy and work function", "of": {"face": "(1 0 1)", "terminations": ["PtSi, with PtSi at 0.50 Å and PtSi at 1.44 Å beneath it as cut", "CaY, with PtSi at 0.96 Å beneath it as cut"]}, "method": {"name": "r²SCAN on a slab", "program": "dft", "known_error": "In our r²SCAN tests, work functions were 0.2 eV too low on average and up to 0.7 (37 faces of 16 crystals), and five elements' mean surface energies within 21% of measurement; compounds' are untested."}, "notes": ["The surface stress is rough: in our test on one face of a metal, it went from 0.8 to 1.9 N/m with the mesh and the thickness.", "The cut breaks 11.1 Ca–Si (3.19 to 3.22 Å), 11.1 Y–Pt (3.17 to 3.28 Å), 8.9 Pt–Si (2.42 to 2.47 Å), 6.7 Ca–Pt (3.20 to 3.27 Å), 6.7 Y–Si (3.18 to 3.21 Å) and 4.5 Pt–Pt (2.96 Å) bonds per nm², for the two new faces together.", "The slab's two sides differ, so its energy and stress are their means, and any pair of numbers is in the order of the terminations.", "The slab is bare and stoichiometric. A learned potential (PET-OMat) chose its cut and starting positions, from which r²SCAN relaxed it, with its middle held. A reconstruction may have been missed, and no other thickness was tried.", "The values leave out spin–orbit coupling."], "values": {"mean_surface_energy_J_per_m2": 1.37, "work_function_eV": [5.05, 2.49], "mean_tensile_surface_stress_averaged_over_directions_N_per_m": 1.3, "outer_atoms_move_out_from_slab_middle_A": [{"Pt": -0.43, "Si": -0.09}, {"Y": -0.32, "Ca": -0.22}]}, "structure": {"cell": {"a": 4.181, "c": 9.881}, "sites": [["Ca", "1a", 0, 0, 0], ["Y", "1b", 0.5, 0.5, 0.4903], ["Pt", "1a", 0, 0, 0.3749], ["Pt", "1b", 0.5, 0.5, 0.1241], ["Pt", "2c", 0.5, 0, 0.7456], ["Si", "1a", 0, 0, 0.6157], ["Si", "1b", 0.5, 0.5, 0.8793], ["Si", "2c", 0.5, 0, 0.2481]], "relaxed_in": "r²SCAN", "starting_structure": "a calculated one, made by putting other elements into a structure from the Materials Project or the Crystallography Open Database and relaxing it with the learned potential PET-OMat", "slab": {"atoms": 30, "thickness_A": 11.6, "surface_cell": {"a": 4.18, "b": 10.73, "gamma": 90.0}}}, "ground_state": {"method": "r²SCAN", "program": "dft", "energy_above_hull_meV_per_atom": 0, "magnetic_order": "none"}, "notes_on_the_results": {"notes": ["Another cut of this face gives 1.33 J/m², as the mean of its two sides."]}, "run_times": {"this_property": ["The learned potential PET-OMat, first guess at the structure, which DFT may not use (10 atoms): 10 s on 4 vCPUs (AMD EPYC).", "The learned potential PET-OMat, screening and relaxations of candidate slabs, 4 runs (at most 112 atoms): from 42 s (1 face) to 4.8 min (13 faces) on 16 vCPUs, summing to 7.3 min.", "r²SCAN relaxation in a fixed cell (30 atoms, 36 k-points, cell with vacuum, 6 steps): 6 s on one H100 GPU.", "r²SCAN relaxation in a fixed cell (20 atoms, 81 k-points, cell with vacuum, 4 steps): 34 s on 16 vCPUs (AMD EPYC).", "r²SCAN single point, 3 runs: from 16 s (10 atoms, 1,248 k-points) to 54 s (30 atoms, 78 k-points, cell with vacuum) on 16 vCPUs (AMD EPYC), summing to 92 s.", "r²SCAN single point, 2 runs: 37 s (10 atoms, 1,183 k-points) and 51 s (20 atoms, 169 k-points, cell with vacuum) on 4 vCPUs (Intel Xeon).", "r²SCAN relaxation in a fixed cell, 3 runs (cell with vacuum): from 62 s (40 atoms, 49 k-points, 4 steps) to 94 s (30 atoms, 36 k-points, 6 steps) on 16 vCPUs (Intel Xeon), summing to 4.0 min.", "r²SCAN single point, 4 runs: from 38 s (20 atoms, 700 k-points) to 81 s (30 atoms, 78 k-points, cell with vacuum) on 16 vCPUs (Intel Xeon), summing to 4.5 min.", "Together these used 4.9 vCPU-hours and 6 s of an H100.", "These runs were for 5 cuts of its faces together."]}}